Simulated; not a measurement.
{"title": "Al(CH₃)₃(g) + H* → Al(CH₃)₂* + CH₄(g), at a surface N adatom on H-covered AlN(0001)-2×2 with N adatoms", "sort": "exchange with a surface group", "process": "epitaxy on AlN from the vapour, or its doping, pretreatment or contamination", "equation": "Al(CH₃)₃(g) + H* → Al(CH₃)₂* + CH₄(g)", "surface": "H-covered AlN(0001)-2×2 with N adatoms: the face that ends in Al, with one adatom over a hollow and one rest atom in each 2×2 unit. Each dangling bond bears H. The site is a surface N atom. In the equation, * marks a group on the surface.", "molecules": ["trimethylaluminium"], "series": [{"series": "exchange with a surface group, as the crystal changes (reaction: Al(CH₃)₃(g) + H* → Al(CH₃)₂* + CH₄(g); face: (0001)-2×2 with N adatoms; cover of the other sites: H; at a surface N adatom)", "what_changes": "the crystal", "here": "AlN"}, {"series": "exchange with a surface group, as the reaction changes (crystal: AlN; face: (0001)-2×2 with N adatoms; cover of the other sites: H; at a surface N adatom)", "what_changes": "the reaction", "here": "Al(CH₃)₃(g) + H* → Al(CH₃)₂* + CH₄(g)"}, {"series": "exchange with a surface group, as the face changes (reaction: Al(CH₃)₃(g) + H* → Al(CH₃)₂* + CH₄(g); crystal: AlN; cover of the other sites: H)", "what_changes": "the face", "here": "(0001)-2×2 with N adatoms, at a surface N adatom"}], "method": {"slab": "The slab has 8 atomic layers, and was built at the bulk's r²SCAN+rVV10 lattice constants. Its lowest two layers are held, as is the underside's ending of H on three dangling bonds in four and BF₃ on the fourth. The top's reconstruction and cover were chosen, and weren't tested against others. For this record DFT relaxed all but the 45 held atoms of the slab's 126 (Al₄₈B₃N₅₁H₁₅F₉), in a periodic cell of 10.75 by 10.75 Å at 120° (1.00 nm²) that is 27.5 Å high.", "dft": "Plane-wave PAW DFT in our DFT code, with a cutoff of 570 eV (around which the plane waves fade out), a 2×2 mesh of k-points shifted from Γ by 0.5 and 0.5 of a step, Gaussian smearing of 0.02 eV and a dipole correction. Each gas is one molecule in a box, at the same cutoff. Structures were converged on r²SCAN+rVV10's own forces, to 0.03 eV/Å unless a doubt says otherwise, by our optimiser, in which a learned potential only chooses the next point. Each energy is then a single point with a search for lower electronic states, magnetic ones included. The values in HSE06-D3(BJ), rev-vdW-DF2, RPBE and ωB97M-V are such single points on r²SCAN+rVV10's structures, and not those methods' own minima or saddles. RPBE has no dispersion term, so can put a state that dispersion binds, as it does a large adsorbed molecule, far too high.", "search": "Paths were searched with the potential PET-MAD (PET-MAD-S 1.6, learned from r²SCAN without spin), with D3(BJ) added. From 1 choice of reacting atoms it relaxed 112 poses with the bonds half made, tried to climb from 16 of them to saddles, and drove the bonds from 10 other starts, and found 25 paths, repeats included. 4 of the lowest paths were then tried in DFT. Each saddle has a negative curvature in DFT, and was followed down on both sides. A lower path, or another reaction altogether, may exist. Any barrier between the gas and the path's start wasn't searched for in DFT.", "zero_point_terms": "They are harmonic, from the vibrations of 18 atoms at and around the reacting bonds, with all the others held. Each is for r²SCAN+rVV10's own states, and needn't suit a method whose value is between others.", "warnings": "The optimiser's points go through the program's interface for dynamics, which can warn of a trajectory's energy whenever the search jumps to an unrelated structure. A real change of electronic state at a given structure shows against its single point, and is then listed as a doubt."}, "known_errors": ["This sort of step hasn't been checked against measurements. Where 17 of our saddles' energies from the gas were set against experiments, mostly for small molecules on silicon and metals, r²SCAN+rVV10 was off by 0.38 eV on average (70% of their mean size), and too low in 16. On the same structures the error was 0.30 eV (55%) in rev-vdW-DF2, 0.28 eV (51%) in RPBE.", "In 94 random steps of this kind, a second search with two to four times the tries found a path more than 0.1 eV lower, or one with no barrier, in 6, where barriers averaged 1.0 eV. Six slower ones hadn't ended, and neither search can find a mechanism that wasn't among its routes.", "On our structures, mostly of non-metals, VASP's single points repeated 133 of r²SCAN+rVV10's barriers to 0.008 eV on average (1% of their mean size), and 159 reaction energies to 0.012 eV (1%). A finer k-mesh moved such values by under 0.01 eV on average (under 1%), and by 0.17 eV at most.", "Energies are electronic ones, extrapolated to no smearing, with no zero-point, thermal or entropy terms and no spin–orbit coupling. They hold for this slab and coverage, and the slab's size wasn't varied for this case."], "doubts": ["Some of these results are doubtful; see the notes after them."], "reacting_bonds": {"site_and_mechanism": "the molecule's C atom bonds to the surface group's H atom, and the rest of the molecule stays on the surface", "bonds_to_form": ["C128–H125"], "bonds_to_break": ["Al127–C128", "N119–H125"], "pairs_that_the_search_drew_together": ["Al127–N119"]}, "outcome": "Two saddles were found on the path.", "values": [{"quantity": "barrier", "definition": "The energy of saddle 2 less that of intermediate 1. It's the path's largest rise from a minimum to a later saddle. In rev-vdW-DF2 and RPBE, another of the path's saddles or minima gives a larger value, which is the one given.", "eV": {"r²SCAN+rVV10": 1.52, "HSE06-D3(BJ)": 1.58, "rev-vdW-DF2": 1.48, "RPBE": 1.47, "ωB97M-V": 1.67}, "agreement": "The slab's 4 methods with dispersion span 0.19 eV, or 12% of r²SCAN+rVV10's value.", "zero_point_term_to_add_eV": {"r²SCAN+rVV10": -0.1}}, {"quantity": "saddle's energy from the gas", "definition": "The energy of saddle 1 less that of the reactants apart. It's negative where the saddle lies below the gas's level.", "eV": {"r²SCAN+rVV10": -0.3, "HSE06-D3(BJ)": -0.52, "rev-vdW-DF2": -0.08, "RPBE": 0.86, "ωB97M-V": -0.36}, "agreement": "The slab's 4 methods with dispersion agree on the sign, and span 0.44 eV, or 147% of r²SCAN+rVV10's value. RPBE, without dispersion, has the opposite sign to r²SCAN+rVV10.", "zero_point_term_to_add_eV": {"r²SCAN+rVV10": 0.06}}, {"quantity": "reverse barrier, out of an earlier well", "definition": "The energy of saddle 1 less that of intermediate 1. It's the largest such rise on the way back from the path's end. Intermediate 1 comes before the step's own change is complete, and from the path's end back to it the largest rise is only 0.48 eV in r²SCAN+rVV10.", "eV": {"r²SCAN+rVV10": 2.3, "HSE06-D3(BJ)": 2.35, "rev-vdW-DF2": 2.26, "RPBE": 2.23, "ωB97M-V": 2.3}, "agreement": "The slab's 4 methods with dispersion span 0.09 eV, or 4% of r²SCAN+rVV10's value.", "zero_point_term_to_add_eV": {"r²SCAN+rVV10": -0.03}}, {"quantity": "adsorption energy", "definition": "The energy of the path's start less that of the reactants apart. It's negative where the gas binds. The value includes a change of the surface's own, in which Al10–N119 parted. Only places near the reacting sites were searched.", "eV": {"r²SCAN+rVV10": -1.81, "HSE06-D3(BJ)": -2.04, "rev-vdW-DF2": -1.55, "RPBE": -0.61, "ωB97M-V": -1.89}, "agreement": "The slab's 4 methods with dispersion agree on the sign, and span 0.49 eV, or 27% of r²SCAN+rVV10's value. RPBE, without dispersion, has the same sign as r²SCAN+rVV10.", "zero_point_term_to_add_eV": {"r²SCAN+rVV10": 0.08}}, {"quantity": "reaction energy", "definition": "The energy of the products apart less that of the reactants apart. It's negative where the step releases energy. The surface after was relaxed from this path's end, and may not be in its lowest form.", "eV": {"r²SCAN+rVV10": -1.36, "HSE06-D3(BJ)": -1.49, "rev-vdW-DF2": -1.27, "RPBE": -0.83, "ωB97M-V": -1.37}, "agreement": "The slab's 4 methods with dispersion agree on the sign, and span 0.22 eV, or 16% of r²SCAN+rVV10's value. RPBE, without dispersion, has the same sign as r²SCAN+rVV10.", "zero_point_term_to_add_eV": {"r²SCAN+rVV10": 0.01}}, {"quantity": "reaction energy before anything leaves", "definition": "The energy of the path's end less that of the reactants apart.", "eV": {"r²SCAN+rVV10": -1.56, "HSE06-D3(BJ)": -1.73, "rev-vdW-DF2": -1.44, "RPBE": -0.73, "ωB97M-V": -1.6}, "agreement": "The slab's 4 methods with dispersion agree on the sign, and span 0.29 eV, or 19% of r²SCAN+rVV10's value. RPBE, without dispersion, has the same sign as r²SCAN+rVV10.", "zero_point_term_to_add_eV": {"r²SCAN+rVV10": 0.05}}, {"quantity": "desorption energy of what leaves", "definition": "The energy of the products apart less that of the path's end. It includes the surface's relaxation afterwards, and no barrier to it was searched for.", "eV": {"r²SCAN+rVV10": 0.2, "HSE06-D3(BJ)": 0.24, "rev-vdW-DF2": 0.18, "RPBE": -0.1, "ωB97M-V": 0.23}, "agreement": "The slab's 4 methods with dispersion agree on the sign, and span 0.06 eV, or 30% of r²SCAN+rVV10's value. RPBE, without dispersion, has the opposite sign to r²SCAN+rVV10.", "zero_point_term_to_add_eV": {"r²SCAN+rVV10": -0.03}}], "rate_constants": {"about": "log₁₀ of rates in s⁻¹ over one saddle at one site, by harmonic transition-state theory. Each takes its method's energies, and r²SCAN+rVV10's quantum vibrations of the atoms that the zero-point terms cover, with those under 50 cm⁻¹ raised to that. The spread is that of the methods with dispersion. It isn't the whole error, since tunnelling, other paths, anharmonic motion and the other atoms' entropy are left out. None is given where a barrier is too low for the theory, or from a molecule that the method binds by under 3kT. They haven't been checked against measurements, and aren't rates of growth or etching.", "tables": [{"of": "From the gas over saddle 1. It's for a free site and an ideal gas at 1 Torr, and holds while adsorbed molecules mostly desorb again. None is given where they would mostly fill the site.", "rates": [{"celsius": 1100, "log10_per_second": {"r²SCAN+rVV10": 0.4, "HSE06-D3(BJ)": 1.2, "rev-vdW-DF2": -0.4, "RPBE": -3.9, "ωB97M-V": 0.6}, "spread_in_decades": 1.6}, {"celsius": 1350, "log10_per_second": {"r²SCAN+rVV10": 0.4, "HSE06-D3(BJ)": 1.1, "rev-vdW-DF2": -0.3, "RPBE": -3.3, "ωB97M-V": 0.5}, "spread_in_decades": 1.4}, {"celsius": 1600, "log10_per_second": {"r²SCAN+rVV10": 0.4, "HSE06-D3(BJ)": 1.0, "rev-vdW-DF2": -0.3, "RPBE": -2.8, "ωB97M-V": 0.5}, "spread_in_decades": 1.3}]}, {"of": "From intermediate 1 over saddle 2.", "rates": [{"celsius": 1100, "log10_per_second": {"r²SCAN+rVV10": 7.5, "HSE06-D3(BJ)": 7.3, "rev-vdW-DF2": 7.8, "RPBE": 7.8, "ωB97M-V": 7.0}, "spread_in_decades": 0.8}, {"celsius": 1350, "log10_per_second": {"r²SCAN+rVV10": 8.3, "HSE06-D3(BJ)": 8.1, "rev-vdW-DF2": 8.5, "RPBE": 8.6, "ωB97M-V": 7.9}, "spread_in_decades": 0.6}, {"celsius": 1600, "log10_per_second": {"r²SCAN+rVV10": 8.9, "HSE06-D3(BJ)": 8.8, "rev-vdW-DF2": 9.1, "RPBE": 9.1, "ωB97M-V": 8.6}, "spread_in_decades": 0.5}]}, {"of": "Backwards from intermediate 1 over saddle 1.", "rates": [{"celsius": 1100, "log10_per_second": {"r²SCAN+rVV10": 4.4, "HSE06-D3(BJ)": 4.2, "rev-vdW-DF2": 4.5, "RPBE": 4.6, "ωB97M-V": 4.4}, "spread_in_decades": 0.3}, {"celsius": 1350, "log10_per_second": {"r²SCAN+rVV10": 5.7, "HSE06-D3(BJ)": 5.5, "rev-vdW-DF2": 5.8, "RPBE": 5.9, "ωB97M-V": 5.7}, "spread_in_decades": 0.3}, {"celsius": 1600, "log10_per_second": {"r²SCAN+rVV10": 6.6, "HSE06-D3(BJ)": 6.5, "rev-vdW-DF2": 6.7, "RPBE": null, "ωB97M-V": 6.6}, "spread_in_decades": 0.2}]}]}, "notes": ["Where two minima follow each other on the path, the saddle between them wasn't located. They can differ in conformation or in bonding."], "states": {"about": "All of these are r²SCAN+rVV10's, unless a key names another method. An atom's number is its place in the cell, and a bonded neighbour is any atom within about 1.3 times the sum of the covalent radii, which at a saddle can be a mere contact. Energies count from the surface before the step, with any arriving gas far away. An imaginary wavenumber is from DFT's curvature along a direction that the optimiser's model gave, so its size is a lower limit. Stiff vibrations are the harmonic ones above 1300 cm⁻¹, of the atoms around the reacting bonds alone. A slab's gap and edges are those of the whole thin slab at its k-points, surface states and underside included, so they aren't the material's own. Those points omit Γ, so they can overstate even the slab's gap, and serve only to compare states. Where a molecule has no bound empty level, its LUMO is a state of its box. The dipole is the whole cell's, and is positive where its positive end is on top.", "in_order": [{"state": "the surface before the step", "is": "a minimum", "lengths_Å": {"N119–H125": 1.01}, "stiff_vibrations_per_cm": [3555], "bonded_neighbours_Å": {"N119": "H125 1.01, Al10 1.99, Al7 2.00, Al6 2.00", "H125": "N119 1.01"}, "bader_charges_e": {"N119": -1.99, "H125": 0.37}, "gap_eV": {"r²SCAN+rVV10": 4.36, "HSE06-D3(BJ)": 5.11}, "band_edges_from_the_vacuum_eV": {"r²SCAN+rVV10": {"highest_filled": -6.33, "lowest_empty": -1.97}, "HSE06-D3(BJ)": {"highest_filled": -6.86, "lowest_empty": -1.75}}, "dipole_e_Å": 1.11}, {"state": "the arriving gas", "is": "a molecule of AlC₃H₉", "lengths_Å": {"Al127–C128": 1.95}, "bonded_neighbours_Å": {"Al127": "C132 1.95, C128 1.95, C136 1.95", "C128": "H130 1.09, H131 1.09, H129 1.10, Al127 1.95"}, "bader_charges_e": {"Al127": 2.35, "C128": -0.75}, "homo_lumo_gap_eV": {"r²SCAN+rVV10": 5.76, "HSE06-D3(BJ)": 6.41}}, {"state": "the path's start", "is": "a minimum", "energy_eV": -1.81, "lengths_Å": {"C128–H125": 3.32, "Al127–C128": 1.96, "N119–H125": 1.03, "Al127–N119": 1.86}, "bonded_neighbours_Å": {"N119": "H125 1.03, Al127 1.86, Al7 1.99, Al6 1.99", "H125": "N119 1.03", "Al127": "N119 1.86, H139 1.95, C132 1.96, C128 1.96, C136 2.27", "C128": "H129 1.09, H131 1.09, H130 1.10, Al127 1.96"}, "bader_charges_e": {"N119": -2.04, "H125": 0.36, "Al127": 2.42, "C128": -0.73, "sum over the atoms from the gas": -0.02}, "gap_eV": {"r²SCAN+rVV10": 3.96, "HSE06-D3(BJ)": 4.78}, "dipole_e_Å": 0.83, "other_bonds_since_the_reactants": "Al10–C136 and Al127–H139 formed, and Al10–N119 parted"}, {"state": "saddle 1", "is": "a saddle", "energy_eV": -0.3, "lengths_Å": {"C128–H125": 2.04, "Al127–C128": 2.23, "N119–H125": 1.02, "Al127–N119": 1.94}, "angles_deg": {"Al127–C128–H125": 57, "N119–H125–C128": 127}, "imaginary_wavenumber_per_cm": 504, "bonded_neighbours_Å": {"N119": "H125 1.02, Al7 1.93, Al127 1.94, Al10 2.05", "H125": "N119 1.02", "Al127": "N119 1.94, C132 1.95, C136 1.98, C128 2.23", "C128": "H131 1.08, H129 1.09, H130 1.09, Al127 2.23, Al6 2.35"}, "bader_charges_e": {"N119": -1.96, "H125": 0.28, "Al127": 2.4, "C128": -0.82}, "gap_eV": {"r²SCAN+rVV10": 3.83, "HSE06-D3(BJ)": 4.59}, "dipole_e_Å": 0.71, "other_bonds_since_the_reactants": "Al6–C128 formed, and Al6–N119 parted"}, {"state": "intermediate 1", "is": "a minimum", "energy_eV": -2.6, "lengths_Å": {"C128–H125": 2.23, "Al127–C128": 4.57, "N119–H125": 1.02, "Al127–N119": 1.9}, "bonded_neighbours_Å": {"N119": "H125 1.02, Al127 1.90, Al10 1.99, Al7 1.99", "H125": "N119 1.02", "Al127": "H124 1.75, N119 1.90, C132 1.96, C136 1.96", "C128": "H130 1.10, H129 1.10, H131 1.10, Al6 2.00"}, "bader_charges_e": {"N119": -2.03, "H125": 0.38, "Al127": 2.4, "C128": -0.72}, "gap_eV": {"r²SCAN+rVV10": 4.33, "HSE06-D3(BJ)": 5.1}, "dipole_e_Å": 0.89, "other_bonds_since_the_reactants": "Al6–C128 and H124–Al127 formed, and Al6–N119 parted"}, {"state": "intermediate 2", "is": "a minimum", "energy_eV": -2.58, "lengths_Å": {"C128–H125": 2.37, "Al127–C128": 4.72, "N119–H125": 1.02, "Al127–N119": 1.9}, "other_bonds_since_the_reactants": "Al6–C128 and H124–Al127 formed, and Al6–N119 parted"}, {"state": "saddle 2", "is": "a saddle", "energy_eV": -1.08, "lengths_Å": {"C128–H125": 1.22, "Al127–C128": 4.12, "N119–H125": 1.63, "Al127–N119": 1.83}, "angles_deg": {"Al127–C128–H125": 26, "N119–H125–C128": 174}, "imaginary_wavenumber_per_cm": 355, "bonded_neighbours_Å": {"N119": "Al127 1.83, Al7 1.92, Al10 1.92", "H125": "C128 1.22, Al6 2.01", "Al127": "N119 1.83, H124 1.91, C132 1.97, C136 1.97", "C128": "H129 1.09, H131 1.09, H130 1.09, H125 1.22, Al6 2.24"}, "bader_charges_e": {"N119": -2.32, "H125": 0.26, "Al127": 2.4, "C128": -0.48}, "gap_eV": {"r²SCAN+rVV10": 3.27, "HSE06-D3(BJ)": 4.04}, "dipole_e_Å": 0.88, "other_bonds_since_the_reactants": "Al6–H125, Al6–C128 and H124–Al127 formed, and Al6–N119 parted"}, {"state": "the path's end", "is": "a minimum", "energy_eV": -1.56, "lengths_Å": {"C128–H125": 1.09, "Al127–C128": 4.65, "N119–H125": 3.06, "Al127–N119": 1.83}, "bonded_neighbours_Å": {"N119": "Al127 1.83, Al10 1.98, Al7 1.98, Al6 2.02", "H125": "C128 1.09", "Al127": "N119 1.83, C132 1.96, C136 1.96", "C128": "H129 1.09, H125 1.09, H131 1.09, H130 1.09"}, "bader_charges_e": {"N119": -2.44, "H125": 0.0, "Al127": 2.38, "C128": 0.0}, "gap_eV": {"r²SCAN+rVV10": 4.01, "HSE06-D3(BJ)": 4.79}, "dipole_e_Å": 0.98}, {"state": "the surface after the step", "is": "a minimum", "lengths_Å": {"Al127–N119": 1.83}, "bonded_neighbours_Å": {"N119": "Al127 1.83, Al10 1.98, Al7 1.98, Al6 2.01", "Al127": "N119 1.83, C132 1.96, C136 1.96"}, "bader_charges_e": {"N119": -2.44, "Al127": 2.38}, "gap_eV": {"r²SCAN+rVV10": 3.95, "HSE06-D3(BJ)": 4.73}, "band_edges_from_the_vacuum_eV": {"r²SCAN+rVV10": {"highest_filled": -6.22, "lowest_empty": -2.27}, "HSE06-D3(BJ)": {"highest_filled": -6.78, "lowest_empty": -2.05}}, "dipole_e_Å": 0.94}, {"state": "the leaving gas", "is": "a molecule of CH₄", "lengths_Å": {"C128–H125": 1.09}, "bonded_neighbours_Å": {"H125": "C128 1.09", "C128": "H130 1.09, H129 1.09, H125 1.09, H131 1.09"}, "bader_charges_e": {"H125": -0.01, "C128": 0.02}, "homo_lumo_gap_eV": {"r²SCAN+rVV10": 9.74, "HSE06-D3(BJ)": 10.18}}]}, "structures": {"about": "Positions in Å of the reacting groups and the atoms that hold them, with the vacuum along +z. The slab is periodic in its plane, so two bonded atoms may be printed a cell apart. The minima and saddles are r²SCAN+rVV10's.", "the path's start": "Al6 3.43 3.19 16.15; Al7 1.05 4.57 16.15; Al10 3.62 6.26 16.23; N119 2.31 4.00 17.59; H124 0.77 7.93 17.67; H125 1.83 3.18 17.97; Al127 2.88 4.93 19.10; C128 4.31 3.98 20.04; H129 5.11 3.65 19.38; H130 3.91 3.08 20.53; H131 4.78 4.57 20.83; C132 1.38 5.71 20.10; H133 1.69 6.30 20.96; H134 0.75 6.36 19.48; H135 0.73 4.91 20.49; C136 3.92 6.76 18.25; H137 5.01 6.88 18.17; H138 3.46 7.75 18.19; H139 3.85 6.61 19.34", "saddle 1": "Al6 3.66 3.04 16.12; Al7 1.00 4.78 16.14; Al10 3.40 6.09 16.18; N119 2.24 5.15 17.58; H124 0.85 7.91 17.59; H125 2.39 4.15 17.59; Al127 3.10 5.02 19.31; C128 3.96 3.16 18.45; H129 4.41 3.94 17.85; H130 2.95 2.74 18.35; H131 4.68 2.47 18.87; C132 1.93 4.66 20.84; H133 2.49 4.38 21.74; H134 1.33 5.54 21.10; H135 1.23 3.84 20.63; C136 4.43 6.48 19.37; H137 5.16 6.45 18.55; H138 3.93 7.46 19.34; H139 5.03 6.48 20.29", "saddle 2": "Al6 3.59 3.10 16.12; Al7 1.09 4.75 16.19; Al10 3.41 6.09 16.19; N119 2.36 5.23 17.54; H124 0.92 7.72 17.57; H125 3.15 3.86 17.93; Al127 1.68 6.42 18.75; C128 3.72 2.86 18.34; H129 3.53 3.19 19.37; H130 3.23 1.89 18.26; H131 4.81 2.80 18.26; C132 -0.01 5.92 19.64; H133 0.16 5.19 20.44; H134 -0.51 6.78 20.10; H135 -0.74 5.46 18.96; C136 2.95 7.63 19.63; H137 3.73 8.01 18.95; H138 2.47 8.51 20.07; H139 3.49 7.13 20.45", "the path's end": "Al6 3.46 3.32 16.20; Al7 1.08 4.67 16.09; Al10 3.48 6.05 16.09; N119 2.63 4.77 17.33; H124 1.10 7.39 17.64; H125 3.84 2.67 19.19; Al127 2.07 5.74 18.77; C128 4.35 1.74 19.44; H129 4.39 1.62 20.52; H130 3.79 0.90 19.01; H131 5.36 1.76 19.04; C132 0.39 5.21 19.65; H133 0.55 4.38 20.35; H134 -0.06 6.03 20.21; H135 -0.37 4.85 18.94; C136 3.36 6.94 19.64; H137 4.04 7.42 18.92; H138 2.87 7.73 20.21; H139 4.01 6.39 20.33"}, "notes_on_the_results": {"doubts": ["The barrier counts from a well 0.79 eV below the whole adsorbed gas, in which a ligand has passed to the surface (Al6–C128 formed). It isn't that of a direct exchange."]}, "run_times": ["relaxations with the learned potential PET-MAD and D3(BJ) (126 atoms): 55 s on 8 vCPUs (AMD EPYC).", "search for the step's paths with the learned potential PET-MAD and D3(BJ) (139 atoms): 3,657 s on 16 vCPUs (AMD EPYC).", "r²SCAN+rVV10 relaxation in our DFT code, with the learned potential PET-MAD choosing the steps, 4 runs (126 to 139 atoms): 48 to 260 s each on 16 vCPUs (AMD EPYC, AMD EPYC 9755).", "r²SCAN+rVV10 single point in our DFT code, with a search for lower electronic states, 10 runs (126 to 139 atoms): 84 to 311 s each on 16 vCPUs (AMD EPYC, Intel Xeon).", "r²SCAN+rVV10 relaxation of a molecule in our DFT code, with the learned potential PET-MAD choosing the steps, 2 runs (5 to 13 atoms): 22 to 46 s each on 8 vCPUs (AMD EPYC, Intel Xeon).", "r²SCAN+rVV10 single point of a molecule in our DFT code, with a search for lower electronic states, 2 runs (5 to 13 atoms): 31 to 44 s each on 8 vCPUs (AMD EPYC, Intel Xeon).", "r²SCAN+rVV10 search for saddles and their ends in our DFT code, with the learned potential PET-MAD choosing the steps, 3 runs (139 atoms): 930 to 4,910 s each on 16 vCPUs (AMD EPYC, AMD EPYC 9755, Intel Xeon).", "rev-vdW-DF2 single point of a molecule in our DFT code, with a search for lower electronic states, 2 runs (5 to 13 atoms): 20 to 31 s each on 8 vCPUs (AMD EPYC, Intel Xeon).", "RPBE single point of a molecule in our DFT code, with a search for lower electronic states, 2 runs (5 to 13 atoms): 18 to 19 s each on 8 vCPUs (AMD EPYC, Intel Xeon).", "HSE06-D3(BJ) single point of a molecule in our DFT code, with a search for lower electronic states, 2 runs (5 to 13 atoms): 40 s each on 8 vCPUs (AMD EPYC, Intel Xeon).", "ωB97M-V single point of a molecule in our DFT code, with a search for lower electronic states, 2 runs (5 to 13 atoms): 93 to 98 s each on 8 vCPUs (AMD EPYC, Intel Xeon).", "rev-vdW-DF2 single point in our DFT code, with a search for lower electronic states (126 atoms): 93 s on 16 vCPUs (AMD EPYC).", "RPBE single point in our DFT code, with a search for lower electronic states (126 atoms): 48 s on 16 vCPUs (AMD EPYC).", "HSE06-D3(BJ) single point in our DFT code, with a search for lower electronic states (126 atoms): 700 s on 16 vCPUs (Intel Xeon).", "ωB97M-V single point in our DFT code, with a search for lower electronic states (126 atoms): 2,924 s on 16 vCPUs (Intel Xeon).", "rev-vdW-DF2 single points on 6 structures in our DFT code, with a search for lower electronic states (139 atoms): 476 s on 16 vCPUs (AMD EPYC).", "RPBE single points on 6 structures in our DFT code, with a search for lower electronic states (139 atoms): 416 s on 16 vCPUs (AMD EPYC).", "HSE06-D3(BJ) single points on 6 structures in our DFT code, with a search for lower electronic states (139 atoms): 2,900 s on 16 vCPUs (AMD EPYC).", "ωB97M-V single points on 6 structures in our DFT code, with a search for lower electronic states (139 atoms): 12,507 s on 16 vCPUs (AMD EPYC).", "r²SCAN+rVV10 force constants by finite differences in our DFT code, 7 runs (126 to 139 atoms): 818 to 2,241 s each on 16 vCPUs (AMD EPYC, Intel Xeon).", "r²SCAN+rVV10 force constants by finite differences in our DFT code, 2 runs (5 to 13 atoms): 204 to 387 s each on 8 vCPUs (AMD EPYC, Intel Xeon)."]}